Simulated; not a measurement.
{"formula": "C14H16N14Zn", "space_group": "C2/m", "property": "Bader charges", "method": {"name": "r²SCAN+rVV10, with Bader's analysis of the density", "program": "our DFT code", "known_error": "In our tests on over 100 crystals, our DFT code's and VASP's mean charges of an element differed by 0.01 e in the median, and by about 0.3 e at most, in perchlorates, where our DFT code's match a calculation with all the electrons."}, "notes": ["Sites are numbered by element in the order of the structure's list, and are given only where an element's atoms differ by 0.05 e or more.", "A Bader charge is not an oxidation state: in a salt it's usually smaller, and in an alloy it also counts how the atoms share the space.", "Our own script averages the atoms' charges, and gives any maximum of the density on a bond between two like atoms of a non-metal or metalloid to those atoms.", "The remaining notes are on the crystal's structure and ground state.", "r²SCAN makes azides too stable beside N₂. So an azide can seem stable though the real one would release energy by giving off N₂.", "The gap in r²SCAN+rVV10 is typically 20 to 30% too narrow, by our tests."], "structure": {"cell": {"a": 16.014, "b": 9.037, "c": 6.915, "beta": 109.72}, "sites": [["Zn", "2a", 0, 0, 0], ["C", "4i", 0.2841, 0, 0.9599], ["C", "8j", 0.0943, 0.192, 0.7516], ["C", "8j", 0.1243, 0.2786, 0.0586], ["C", "8j", 0.1466, 0.3131, 0.7639], ["N", "4i", 0.0783, 0, 0.3205], ["N", "4i", 0.1566, 0, 0.3883], ["N", "4i", 0.234, 0, 0.4602], ["N", "8j", 0.0812, 0.171, 0.9364], ["N", "8j", 0.1651, 0.3674, 0.9599], ["H", "4i", 0.2252, 0, 1.005], ["H", "4i", 0.265, 0, 0.7928], ["H", "8j", 0.0658, 0.1196, 0.6225], ["H", "8j", 0.1286, 0.2956, 0.2162], ["H", "8j", 0.174, 0.3641, 0.6572]], "relaxed_in": "r²SCAN+rVV10", "starting_structure": "a measured one from the Crystallography Open Database"}, "values": {"mean_charges_e": {"Zn": 1.35, "C": 0.62, "N": -0.87, "H": 0.13}, "charges_of_unlike_sites_e": {"C1": 0.71, "C2": 0.43, "C3": 1.06, "C4": 0.32, "N1": -0.33, "N2": -0.24, "N3": -0.24, "N4": -1.3, "N5": -1.33}, "mean_basin_volumes_Å3": {"Zn": 9.2, "C": 9.9, "N": 13.4, "H": 5.6}}, "ground_state": {"method": "r²SCAN+rVV10", "program": "our DFT code", "energy_above_hull_meV_per_atom": 251, "magnetic_order": "none"}, "notes_on_the_results": {"notes": ["The basins leave out 9% of the cell, where the density is under 0.001 electrons per bohr³."]}, "run_times": {"this_property": ["Our DFT code, r²SCAN+rVV10 single point with Bader charges (45 atoms, 80 k-points): 29 s on 16 vCPUs (AMD EPYC)."]}}